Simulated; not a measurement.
{"formula": "Fr2KAmCl6", "space_group": "Fm-3m", "property": "electric field gradients and quadrupole couplings", "method": {"name": "r²SCAN+rVV10", "program": "dft", "known_error": "In our tests on 74 crystals, none a known magnet or with a U, 83 quadrupole couplings lay typically 10% from the measured ones, but small ones can be far off, and in four salts with nearly degenerate d orbitals Fe's Mössbauer splittings were mostly 1.6 to 3 times too large."}, "notes": ["The gradients are for atoms at rest. Vzz is the tensor's principal value of largest size. A coupling is the size of eQVzz/h, for the isotope's tabulated quadrupole moment Q (Stone, IAEA, INDC(NDS)-0833, 2021).", "Spin–orbit coupling is left out, which can move the gradients at and beside Am. In our tests it moved some heavy elements' by next to nothing, and Bi's in Bi₂Se₃ by over half.", "We haven't compared a gradient at Fr with measurement, so the known error doesn't cover it.", "The gradients are those of the magnetic state, whose order, uneven filling of the orbitals or slight distortion can give a site a gradient or an asymmetry that the structure's symmetry forbids. Where it makes a site's atoms differ, the largest is given. An NQR line leaves out the hyperfine field of that order, which would split it.", "The remaining notes are on the crystal's structure and ground state.", "Nearly all the compounds of Am and Fr from which the hull is built are copies of like elements' compounds, so a missing competing phase is likelier than usual.", "A partly filled 5f shell has several states in r²SCAN, and a calculation can end in one that is up to 0.1 eV per atom above the lowest, with another gap and another ranking of the magnetic orders. In our tests against measurement, r²SCAN bound trivalent americium too weakly, by about 0.8 eV for each Am atom, and tetravalent by 0.4. So it can make americium divalent where it really isn't.", "The ground state's moments on americium are the spins alone, without the orbital moments that spin–orbit coupling brings. In trivalent americium, the usual kind, the orbital moment cancels the spin, so americium may really have no moment.", "r²SCAN puts the filled 5f levels of americium too high and the empty ones too low, so the real gap may be much wider than r²SCAN's, as it was by 1.5 to 2 eV in our tests of three dioxides.", "With spin–orbit coupling a gap in r²SCAN+rVV10 is usually too narrow, so it needn't be nearer the real one than the gap without.", "r²SCAN+rVV10 can choose the wrong magnetic order, or give one to a crystal that really has none."], "caution": "The crystal's structure or ground state is in some doubt; see the notes after the results.", "values": {"sites": {"Fr": {"Vzz_1e21_V_per_m2": -0.84, "asymmetry": 0.0}, "K": {"Vzz_1e21_V_per_m2": 0.13, "asymmetry": 0.0, "isotope": "39K", "quadrupole_coupling_size_MHz": 0.189, "highest_NQR_line_MHz": 0.095}, "Am": {"Vzz_1e21_V_per_m2": null}, "Cl": {"Vzz_1e21_V_per_m2": 1.98, "asymmetry": 0.27, "Vzz_axis": "at 13° to its shortest bond (to Am)", "isotope": "35Cl", "quadrupole_coupling_size_MHz": 3.9, "highest_NQR_line_MHz": 1.97}}}, "structure": {"cell": {"a": 11.238}, "sites": [["Fr", "8c", 0.25, 0.25, 0.25], ["K", "4a", 0, 0, 0], ["Am", "4b", 0.5, 0.5, 0.5], ["Cl", "24e", 0.2609, 0, 0]], "relaxed_in": "r²SCAN+rVV10", "starting_structure": "a guess, made by putting other elements into another crystal's structure, with its cell estimated from like compounds, by learned potentials and a fit to DFT's volumes"}, "ground_state": {"method": "r²SCAN+rVV10", "program": "dft", "energy_above_hull_meV_per_atom": 12, "magnetic_order": "ferromagnetic", "kind_of_order_is_decided_in_this_method": false}, "notes_on_the_results": {"notes": ["In 10²¹ V/m², Vzz comes out as +2.65 (asymmetry 0.00) at Am. That isn't given as a value, since the f shell may be partly filled, and this calculation can't be relied on for which of its orbitals are filled.", "By Löwdin's projections, Cl's p orbital along the axis of Vzz holds 1.82 electrons, and the two across it 1.88 each on average. These counts move charge from anions to cations, so they compare only between sites with like neighbours, and to about 0.03 electron. In our tests an imbalance of under 0.2 electron followed the gradient poorly.", "The remaining notes are on the crystal's structure and ground state.", "The magnetic order is undecided, since the lowest states are too close to rank with confidence. The spins lie 7.9 Å or more apart and hardly couple, so they would be paramagnetic at all but the lowest temperatures.", "A distortion to a lower symmetry strains the crystal by up to 1.5%, which is averaged out in the structure that is given."]}, "run_times": {"this_property": ["r²SCAN+rVV10 single point with electric field gradients (10 atoms, 5×5×5 k-mesh, spin-polarised): 31 s on 16 vCPUs (Intel Xeon).", "r²SCAN+rVV10 single point (10 atoms, 5×5×5 k-mesh, spin-polarised): 35 s on 16 vCPUs (Intel Xeon).", "Together these used 18 vCPU-minutes."]}}